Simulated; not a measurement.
{"formula": "MnAuZn3", "space_group": "Cmcm", "property": "plasma frequency and Fermi velocity", "method": {"name": "r²SCAN", "program": "The DFT code and BoltzTraP2 26.3.1", "known_error": "In our tests on 28 metals, its plasma frequencies missed the measured ones by 13% in the median and were mostly too high, most of all in the magnets Fe and FeSn, at 1.7 and 2.6 times the measured."}, "notes": ["BoltzTraP2 interpolated the bands from 4063 irreducible k-points. The sums over the Fermi surface are at 300 K, without spin–orbit coupling. The plasma frequency is Drude's, unscreened. All electrons are taken to have one mean free path λ, which isn't calculated. Correlations that make electrons heavier are left out.", "These are the figures of the magnetic order that is given, and can change much with that order.", "The remaining notes are on the crystal's structure and ground state.", "r²SCAN can give a metal moments that are too large, or that the real one lacks, and can choose the wrong order."], "caution": "The crystal's structure or ground state is in some doubt; see the notes after the results.", "structure": {"cell": {"a": 3.922, "b": 19.417, "c": 3.903}, "sites": [["Mn", "4c", 0, 0.1466, 0.25], ["Au", "4c", 0, 0.3479, 0.25], ["Zn", "4c", 0, 0.5495, 0.25], ["Zn", "4c", 0, 0.7498, 0.25], ["Zn", "4c", 0, 0.9544, 0.25]], "relaxed_in": "r²SCAN", "starting_structure": "a calculated one from the Alexandria database"}, "values": {"plasma_frequency_eV": 4.07, "rms_fermi_velocity_1e5_m_per_s": 5.26, "resistivity_times_mean_free_path_1e-16_ohm_m2": 16.9, "lowest_plasma_frequency_eV": 3.33, "highest_plasma_frequency_eV": 4.99, "resistivity_times_mean_free_path_along_best_axis_1e-16_ohm_m2": 12.0, "resistivity_times_mean_free_path_along_worst_axis_1e-16_ohm_m2": 23.1}, "ground_state": {"method": "r²SCAN", "program": "dft", "energy_above_hull_meV_per_atom": 40, "magnetic_order": "antiferromagnetic"}, "notes_on_the_results": {"notes": ["The plasma frequency is 4.99 eV along c, 3.72 along b and 3.33 along a, with a root mean square of 4.07. On their own k-mesh, these sums have 0.34 states per eV and atom at the Fermi level.", "The resistivity times λ is 12.0 × 10⁻¹⁶ Ω m² along c, 19.6 along b and 23.1 along a, with a harmonic mean of 16.9.", "The remaining notes are on the crystal's structure and ground state.", "In its magnetic order, a distortion strains the crystal by up to 0.5%, which is averaged out in the structure that is given."]}, "run_times": {"this_property": ["r²SCAN single point with band energies, 22 runs (20 atoms, 288 k-points, spin-polarised): from 64 s (bands at 406 k-points) to 5.5 min (bands at 320 k-points) on 16 vCPUs, summing to 41 min.", "BoltzTraP2, band interpolation and Boltzmann transport, 4 runs (20 atoms): from 5 s (18 bands, 72 irreducible k-points) to 17 s (20 bands, 1,440 irreducible k-points) on 4 vCPUs (AMD EPYC), summing to 37 s.", "BoltzTraP2, band interpolation and Boltzmann transport (20 atoms, 22 bands, 4,063 irreducible k-points): 75 s on 32 vCPUs (AMD EPYC).", "Together these used 12 vCPU-hours."]}}